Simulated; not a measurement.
{"formula": "TiNiIrPt", "space_group": "Pmmm", "property": "Bader charges", "method": {"name": "r²SCAN, with Bader's analysis of the density", "program": "our DFT code", "known_error": "In our tests on over 100 crystals, our DFT code's and VASP's mean charges of an element differed by 0.01 e in the median, and by about 0.3 e at most, in perchlorates, where our DFT code's match a calculation with all the electrons."}, "notes": ["A Bader charge is not an oxidation state: in a salt it's usually smaller, and in an alloy it also counts how the atoms share the space.", "Our own script averages the atoms' charges, and gives any maximum of the density on a bond between two like atoms of a non-metal or metalloid to those atoms.", "Electrons between the atoms, as in an electride, count as an atom's unless the density has a maximum there.", "The values leave out spin–orbit coupling.", "The remaining notes are on the crystal's structure and ground state.", "r²SCAN can give a metal moments that are too large, or that the real one lacks, and can choose the wrong order."], "structure": {"cell": {"a": 3.657, "b": 3.805, "c": 3.929}, "sites": [["Ti", "1a", 0, 0, 0], ["Ni", "1g", 0, 0.5, 0.5], ["Ir", "1f", 0.5, 0.5, 0], ["Pt", "1d", 0.5, 0, 0.5]], "relaxed_in": "r²SCAN", "starting_structure": "a calculated one from the Alexandria database"}, "values": {"mean_charges_e": {"Ti": 1.62, "Ni": 0.08, "Ir": -0.8, "Pt": -0.9}, "mean_basin_volumes_Å3": {"Ti": 8.5, "Ni": 10.9, "Ir": 17.6, "Pt": 17.6}}, "ground_state": {"method": "r²SCAN", "program": "our DFT code", "energy_above_hull_meV_per_atom": 2, "magnetic_order": "ferromagnetic"}, "run_times": {"this_property": ["Our DFT code, r²SCAN single point with Bader charges (4 atoms, 4,056 k-points, spin-polarised): 37 s on 16 vCPUs (AMD EPYC)."]}}